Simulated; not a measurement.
{"formula": "C6H8N2", "space_group": "P2_1/c", "property": "orbital make-up of the electronic states", "method": {"name": "r²SCAN+rVV10, with Löwdin's projections of the states", "program": "our DFT code", "known_error": "In our tests on 61 crystals, our DFT code and VASP agreed within 0.05 eV on a centre and 1 point on a share nine times in ten, but another choice of orbitals often changes a share by 10 to 60% of itself, and typically moves a centre by 0.1 eV, or by 0.3 for an early metal's d and 0.7 for a metal's p."}, "notes": ["Our DFT code projects the states on free atoms' orbitals, made orthogonal by Löwdin's method, and our own script averages over energy, so counts and shares are approximate.", "A shell's centre is the mean energy of the middle 80% of its filled states, over all its element's atoms, and its marks are the means around their 10% and 90% points. Its count includes its share of the bonds, so a formally empty shell has one too.", "What a shell has below the lowest energy that is counted, as in the 2s bands of N, O and F, is left out, so its count can be short.", "Energies are from the valence-band top, and states are counted down to −12 eV. A shell may have gaps between its marks, so its centre is a mean and needn't be a level. Weight in a distant band can pull a mark far out, and the centre too.", "The shares of the highest filled and the lowest empty state are means over any states that are degenerate with them. Those within 0.3 eV can differ, since a flatter band nearby can outweigh that state.", "The rest of the states lies in shells that aren't named, such as most elements' outer s, or in no orbital, as between the atoms.", "The remaining notes are on the crystal's structure and ground state.", "In a crystal of molecules, the gap in r²SCAN+rVV10 was typically 35 to 45% narrower than by G₀W₀ in our tests."], "caution": "The crystal's structure or ground state is in some doubt; see the notes after the results.", "values": {"filled_shells": {"C 2p": {"electrons_per_atom": 2.8, "centre_eV": -4.96, "lower_mark_eV": -9.0, "upper_mark_eV": -1.3}, "H 1s": {"electrons_per_atom": 0.7, "centre_eV": -5.07, "lower_mark_eV": -9.0, "upper_mark_eV": -3.0}, "N 2p": {"electrons_per_atom": 3.5, "centre_eV": -3.55, "lower_mark_eV": -8.8, "upper_mark_eV": -0.5}}, "shares_within_0.3_eV_of_the_valence_band_top_percent": {"N 2p": 56, "C 2p": 24, "H 1s": 4, "the rest": 15}, "shares_within_0.3_eV_of_the_conduction_band_bottom_percent": {"N 2p": 53, "C 2p": 39, "H 1s": 3, "the rest": 5}, "shares_of_the_highest_filled_state_percent": {"N 2p": 57, "C 2p": 25, "H 1s": 3, "the rest": 15}, "shares_of_the_lowest_empty_state_percent": {"N 2p": 54, "C 2p": 39, "H 1s": 3, "the rest": 5}}, "structure": {"cell": {"a": 7.381, "b": 10.614, "c": 7.088, "beta": 89.6}, "sites": [["C", "4e", 0.0321, 0.1561, 0.266], ["C", "4e", 0.0984, 0.0353, 0.3044], ["C", "4e", 0.1515, 0.6727, 0.318], ["C", "4e", 0.2968, 0.2406, 0.375], ["C", "4e", 0.3613, 0.1195, 0.4098], ["C", "4e", 0.4079, 0.1456, 0.9174], ["H", "4e", 0.0153, 0.5474, 0.7771], ["H", "4e", 0.1492, 0.6424, 0.4657], ["H", "4e", 0.1941, 0.7289, 0.8139], ["H", "4e", 0.2507, 0.6144, 0.2435], ["H", "4e", 0.3259, 0.0753, -0.0089], ["H", "4e", 0.4585, 0.102, 0.7875], ["H", "4e", 0.4756, 0.6697, 0.4963], ["H", "4e", 0.4958, 0.1057, 0.468], ["N", "4e", 0.1316, 0.242, 0.8024], ["N", "4e", 0.2625, 0.0168, 0.3758]], "relaxed_in": "r²SCAN+rVV10", "starting_structure": "a measured one from the Crystallography Open Database"}, "ground_state": {"method": "r²SCAN+rVV10", "program": "our DFT code", "energy_above_hull_meV_per_atom": 167, "magnetic_order": "none"}, "notes_on_the_results": {"notes": ["The remaining notes are on the crystal's structure and ground state.", "Another structure of this formula, a measured one (COD 2236849) in space group P2_1/c too, made of separate C₆H₈N₂ molecules whose atoms are bonded differently, lies 45 meV per atom below the crystal."]}, "run_times": {"this_property": ["Our DFT code, r²SCAN+rVV10 single point with density of states (64 atoms, 48 k-points, 384-point k-mesh for the density of states): 1.9 min on 16 vCPUs (Intel Xeon)."]}}